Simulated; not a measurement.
{"formula": "Rb3Y2ScO6", "space_group": "C2/m", "property": "effective masses", "method": {"name": "r²SCAN without spin–orbit coupling or phonons, as the bare bands' conductivity masses, averaged over each edge's carriers at 300 K", "program": "The DFT code and BoltzTraP2 26.3.1", "known_error": "In our tests against HSE06 with spin–orbit coupling, r²SCAN's mean masses were 8% off for the electrons of 12 semiconductors and 13% off for the holes of nine, which were mostly too light."}, "notes": ["A carrier's mass is the harmonic mean over directions.", "The distance to the next band is the least at one k-point, among the states within 0.1 eV of the edge.", "Coordinates of k are in the reciprocal axes of the conventional cell.", "The remaining notes are on the crystal's structure and ground state.", "The gap in r²SCAN is typically 20 to 30% too narrow, by our tests."], "structure": {"cell": {"a": 5.896, "b": 10.212, "c": 6.768, "beta": 106.86}, "sites": [["Rb", "2a", 0, 0, 0], ["Rb", "4g", 0, 0.3346, 0], ["Y", "4h", 0, 0.1667, 0.5], ["Sc", "2d", 0, 0.5, 0.5], ["O", "4i", 0.2387, 0, 0.6731], ["O", "8j", 0.217, 0.3406, 0.6729]], "relaxed_in": "r²SCAN", "starting_structure": "a calculated one from the Alexandria database"}, "values": {"electron_mass_mₑ": 0.62, "electron_masses_by_direction_mₑ": {"along b": 0.58, "at 2° from the normal to the bc plane": 0.6, "at 2° from c": 0.7}, "electron_density_of_states_mass_mₑ": 1.3, "effective_density_of_conduction_states_at_300_K_per_cm3": 3.5e+19, "conduction_bottom_at": "zone-boundary point k = (0, 1, 0)", "distance_to_the_next_conduction_band_eV": 0.86, "hole_mass_mₑ": 2.4, "hole_masses_by_direction_mₑ": {"at 6° from a": 2.0, "along b": 2.4, "at 6° from the normal to the ab plane": 2.9}, "hole_density_of_states_mass_mₑ": 8.9, "effective_density_of_valence_states_at_300_K_per_cm3": 6.7e+20, "valence_top_at": "near k = (0.53, 0, −0.5)", "distance_to_the_next_valence_band_eV": 0.0}, "ground_state": {"method": "r²SCAN", "program": "dft", "energy_above_hull_meV_per_atom": 13, "magnetic_order": "none"}, "run_times": {"this_property": ["r²SCAN single point with band energies, 5 runs (12 atoms, 48 k-points): from 6 s (bands at 263 k-points) to 18 s (bands at 275 k-points) on 16 vCPUs, summing to 60 s.", "r²SCAN single point with band energies (12 atoms, 48 k-points, bands at 1 k-point): 12 s on 4 vCPUs (Intel Xeon).", "BoltzTraP2, band interpolation and Boltzmann transport (12 atoms, 8 bands, 586 irreducible k-points): 13 s on 4 vCPUs (AMD EPYC).", "Together these used 18 vCPU-minutes."]}}